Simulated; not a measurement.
{"formula": "RbNaPuCl6", "space_group": "P-31c", "property": "magnetic ground state among collinear orders", "method": {"name": "r²SCAN+U (U = 1 eV on Pu)", "program": "dft", "known_error": "Our tests don't give its error for the magnetic order of a compound of Np or Pu, and it can choose the wrong order, or give one to a crystal that really has none."}, "notes": ["The moments are spins alone, and a site's is that within a sphere whose radius is about 0.4 of its atom's shortest bond.", "The values with spin–orbit coupling rest on a further run, with no atom moved and the spins started along c. All the others leave it out. A small change in an actinide's spin doesn't show that the coupling matters little.", "The moments on plutonium are the spins alone, without the orbital moment, which opposes the spin and is usually as large or larger. The real moments on plutonium, and their order, may be quite different, or they may vanish."], "caution": "Some of these results are doubtful; see the notes after them.", "structure": {"cell": {"a": 7.108, "c": 14.037}, "sites": [["Rb", "2b", 0, 0, 0], ["Na", "2c", "1/3", "2/3", 0.25], ["Pu", "2d", "2/3", "1/3", 0.25], ["Cl", "12i", 0.0199, 0.3766, 0.6442]], "relaxed_in": "r²SCAN+U (U = 1 eV on Pu)", "starting_structure": "a calculated one from the Alexandria database"}, "values": {"magnetic_order": "ferromagnetic", "kind_of_order_is_decided_in_this_method": false, "net_moment_μB_per_formula_unit": 4.0, "magnetisation_T": 0.15, "site_moments_μB": {"Pu": 3.86}, "with_spin_orbit": {"sizes_of_spin_moments_μB": {"Pu": 3.68}, "net_spin_moment_μB_per_formula_unit": 3.86}, "without_it_on_the_same_k_points": {"sizes_of_spin_moments_μB": {"Pu": 3.86}, "net_spin_moment_μB_per_formula_unit": 4.0}, "list_of_orders": [{"order": "parallel spins", "energy_meV_per_magnetic_atom": 0}, {"order": "spins opposed in none of the Pu–Pu pairs at 7.05 Å, none at 7.14 Å and half at 8.12 Å", "energy_meV_per_magnetic_atom": 0.0}, {"order": "spins opposed in none of the Pu–Pu pairs at 7.05 Å, none at 7.14 Å and all at 8.12 Å", "energy_meV_per_magnetic_atom": 0.0}, {"order": "spins opposed in all of the Pu–Pu pairs at 7.05 Å, half at 7.14 Å and half at 8.12 Å", "energy_meV_per_magnetic_atom": 0.1}]}, "ground_state": {"method": "r²SCAN+U", "program": "dft", "energy_above_hull_meV_per_atom": 5}, "notes_on_the_results": {"notes": ["By their coarse meshes of k-points, the list's energies can be several meV off.", "The magnetic order is undecided, since the lowest states are too close to rank with confidence. One of them has opposed spins and no net moment, and the values are for another. The spins lie 7.1 Å or more apart and hardly couple, so they would be paramagnetic at all but the lowest temperatures.", "This is the lowest state found from ten collinear starts. The list's distances and energies, per Pu, are from rougher runs with fewer k-points, on the structure relaxed from parallel spins. In the rougher runs, an opposed order at +0.1 meV per Pu has a gap in r²SCAN+U that is 0.09 eV wider than parallel spins'. The list leaves out further states, from +0.1 up.", "An order of the f orbitals strains the crystal by up to 0.8% and shifts atoms by up to 0.07 Å, which is averaged out in the structure that is given.", "The electrons with a U may settle in several states, and this is the lowest that a search found in this cell. The orbitals with a U have less symmetry than the starting structure, and the atoms were free to follow. A run that starts from free atoms' orbitals, with high parallel spins, ends instead in another insulating state. That lies 27 meV per atom above the lowest state that a search of the orbitals finds, with both on a starting guess that a learned potential had relaxed and DFT hadn't."]}}